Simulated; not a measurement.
{"formula": "NaLiBa2H6", "space_group": "Fm-3m", "property": "relaxed structure and formation energy", "method": {"name": "r²SCAN", "program": "dft", "known_error": "On compounds other than oxides and halides in our tests, it missed measured formation enthalpies by 0.06 eV per atom and volumes by 1.6% on average. Its competing phases and elements may have used any of our builds. Put on one zero, their energies agreed within 0.13 meV per atom in nine of ten, but about one magnetic run in fifty ended in another state."}, "notes": ["A learned potential took the relaxation's first steps, and DFT finished it. No distortion of lower symmetry was looked for, except any that an order of spins or orbitals brings, so the crystal may be unstable against one.", "The hull is built from a list of measured and predicted phases of these elements, in the same method. Most of those were relaxed by a learned potential and then loosely by DFT, which in a few left the potential's cell as it was.", "The formation energy leaves out zero-point energy, which matters with so much hydrogen.", "The formation energy is relative to bcc Na, bcc Li, bcc Ba and H₂ molecules.", "Our list of phases has no other structure of this formula, so none was compared.", "The gap in r²SCAN is typically 20 to 30% too narrow, by our tests."], "structure": {"cell": {"a": 8.222}, "sites": [["Na", "4a", 0, 0, 0], ["Li", "4b", 0.5, 0.5, 0.5], ["Ba", "8c", 0.25, 0.25, 0.25], ["H", "24e", 0.2621, 0, 0]], "relaxed_in": "r²SCAN", "before_relaxation": {"source": "a calculated one from the Open Quantum Materials Database", "space_group": "Fm-3m", "cell": {"a": 8.138}, "sites": [["Na", "4a", 0, 0, 0], ["Li", "4b", 0.5, 0.5, 0.5], ["Ba", "8c", 0.25, 0.25, 0.25], ["H", "24e", 0.2625, 0, 0]]}}, "values": {"formation_energy_eV_per_atom": -0.549, "energy_above_hull_meV_per_atom": 13, "cohesive_energy_eV_per_atom": 2.62, "band_gap_eV": 2.76, "gap_is_direct": true, "least_direct_gap_eV": 2.76, "density_g_per_cm3": 3.71, "volume_Å3_per_atom": 13.89, "magnetic_order": "none", "dimensions_of_bonding": 3, "is_polar": false, "nearest_neighbours_Å": {"Li–H": 1.96, "Na–H": 2.15, "Ba–H": 2.91}, "neighbours": {"Na": "6 H at 2.15 Å [NaH₆ octahedron]", "Li": "6 H at 1.96 Å [LiH₆ octahedron]", "Ba": "12 H at 2.91 Å [BaH₁₂ cuboctahedron]", "H": "1 Li at 1.96 Å, 1 Na at 2.15 Å and 4 Ba at 2.91 Å"}, "shortest_distances_of_other_pairs_Å": {"Na–Ba": 3.56, "Li–Ba": 3.56}, "lowest_mixture_of_other_formulas": [{"formula": "LiBaH3", "space_group": "Pm-3m", "share_of_atoms": 0.5, "formation_energy_eV_per_atom": -0.627, "structure_is_from": "the Materials Project"}, {"formula": "BaH2", "space_group": "Pnma", "share_of_atoms": 0.3, "formation_energy_eV_per_atom": -0.637, "structure_is_from": "the Materials Project"}, {"formula": "NaH", "space_group": "Fm-3m", "share_of_atoms": 0.2, "formation_energy_eV_per_atom": -0.288, "structure_is_from": "the Materials Project"}], "energy_above_that_mixture_meV_per_atom": 13}, "notes_on_the_results": {"notes": ["Through its 6 H, Na shares faces with 8 Ba, and corners with 6 Li. Through its 6 H, Li shares faces with 8 Ba, and corners with 6 Na. Through its 12 H, Ba shares faces with 4 Na, 4 Li and 6 Ba, and corners with 12 Ba.", "No moments survive from a start with parallel spins.", "The band gap is direct, at X."]}, "run_times": {"relaxation_and_ground_state": ["The learned potential PET-MAD, first guess at the structure, which DFT may not use (10 atoms): 13 s on 4 vCPUs (Intel Xeon).", "r²SCAN single point, 2 runs (10 atoms): 4 s (7×7×7 k-mesh) and 8 s (4×4×4 k-mesh, spin-polarised) on 4 vCPUs (Intel Xeon).", "r²SCAN relaxation (10 atoms, 4×4×4 k-mesh, 4 steps): 8 s on 4 vCPUs (Intel Xeon).", "r²SCAN single point with band energies, 2 runs (10 atoms, 4×4×4 k-mesh): 5 s (bands at 11 k-points) and 6 s (bands at 33 k-points) on 4 vCPUs (Intel Xeon).", "Together these used 2.9 vCPU-minutes."]}}